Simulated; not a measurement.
{"formula": "Ag2GaAlS4", "space_group": "I-4", "property": "point defect", "of": {"defect": "Si on Ga's site"}, "method": {"name": "DD-RSH-CAM supercell at one k-point, with the atoms held where r²SCAN left them after a search in PBEsol, and corrected for its size", "program": "VASP 6.6.1, with our DFT code for the band gap and the permittivities, and pydefect 0.10.1 for the correction", "known_error": "Seventeen donors' levels were 0.19 eV from measured ones on average, but the six deeper than 0.1 eV were 0.4 off and the worst 1.7."}, "notes": ["Charges from +1 to −1 were calculated, in a supercell of 48 atoms whose images lie 10.5 Å apart. There, at one mean-value k-point, away from Γ, VASP relaxed nine defect structures with PBEsol, and then, with r²SCAN, the best at each charge that the defect held. A relaxation stops, often at its first step in the second functional, once it is predicted to gain under 4 meV more in the first or 8 meV in the second, and that gain is counted. One that runs out of steps may have up to 50 meV left. The size correction (after Kumagai and Oba) uses a static permittivity of 8.2 to 8.3 by axis.", "VASP then ran DD-RSH-CAM on four of the defect's structures and on the perfect cell, with the atoms held. Those are the states that were stable in r²SCAN or might become so, and the hybrid hasn't tested any other charge. The valence-band top is the perfect cell's highest level, moved by r²SCAN's step from its k-point to the true top, and the gap of 3.3 eV is DD-RSH-CAM's by our DFT code. DD-RSH-CAM's share of exact exchange falls from 100% at short range to 18% at long range, which is the inverse of the crystal's electronic permittivity, and is half way between at 0.4 Å.", "Only the nearest neighbours are listed, so longer bonds may be left out.", "The remaining notes are on the crystal's structure and ground state.", "r²SCAN puts Cu's and Ag's filled d levels too high, so such a compound's gap is typically 0.6 to 1.1 eV too narrow, and can close."], "structure": {"cell": {"a": 5.745, "c": 10.36}, "sites": [["Ag", "2a", 0, 0, 0], ["Ag", "2c", 0, 0.5, 0.25], ["Ga", "2b", 0, 0, 0.5], ["Al", "2d", 0, 0.5, 0.75], ["S", "8g", 0.2078, 0.2514, 0.6262]], "relaxed_in": "r²SCAN", "starting_structure": "a calculated one from the Open Quantum Materials Database"}, "values": {"host_band_gap_eV": 3.33, "stable_charges": [1, -1], "further_charges_may_be_stable": true, "transition_levels": [{"charges": "+1/-1", "above_valence_band_eV": 3.2, "below_conduction_band_eV": 0.13}]}, "ground_state": {"method": "r²SCAN", "program": "our DFT code", "energy_above_hull_meV_per_atom": 1, "magnetic_order": "none"}, "notes_on_the_results": {"notes": ["As the Fermi level rises through the gap, the defect's charge goes from +1 to −1. (+1/−1) lies 3.20 eV above the valence-band top and 0.13 eV below the conduction-band bottom. It takes more than one electron at once, but there the charge 0 lies 0.08 eV higher by a hydrogen-like estimate, so near that a negative U isn't shown.", "Counting from the valence-band top, the study from r²SCAN's energies, in HSE06's gap of 2.7 eV, has (+1/−1) at 2.62 eV. That puts (+1/−1) 0.09 eV below HSE06's conduction-band bottom.", "At a charge of +1, it has 4 S at 2.15 Å, where Ga had 4 S at 2.28 Å. At a charge of −1, it has 3 S at 2.28 Å and 1 Ag at 2.63 Å, where Ga had 4 S at 2.28 Å (of which 1 S is now 3.65 Å away), and lies 1.5 Å off the site."]}, "run_times": {"this_property": ["Our DFT code, r²SCAN DFPT permittivity and Born charges with their ground state (8 atoms, 5×5×5 k-mesh, further k-points of its own for the field's response): 97 s on 4 vCPUs (Intel Xeon Platinum 8259CL).", "Our DFT code, RPA@r²SCAN dielectric matrix at one q-point with its ground state (8 atoms, 4 k-points, 713 empty bands, 150 eV screening cutoff): 11 s on 16 vCPUs (AMD EPYC).", "Our DFT code, DD-RSH-CAM single point (8 atoms, 4×4×4 k-mesh): 26 s on 16 vCPUs (AMD EPYC).", "Our DFT code, DD-RSH-CAM's screened stand-in single point with band energies (8 atoms, 4×4×4 k-mesh, bands at 2 k-points): 59 s on 16 vCPUs (AMD EPYC).", "Our DFT code, r²SCAN single point (8 atoms, 4×4×4 k-mesh): 5 s on 4 vCPUs (Intel Xeon 6975P-C).", "Our DFT code, HSE06 single point with band energies (8 atoms, 4×4×4 k-mesh, bands at 2 k-points): 46 s on 16 vCPUs (AMD EPYC).", "Our DFT code, r²SCAN single point with band energies (8 atoms, 5×5×5 k-mesh, bands at 4 k-points): 10 s on 4 vCPUs (AMD EPYC).", "Our DFT code, r²SCAN DFPT Γ-point phonons, permittivity and Born charges with their ground state (8 atoms, 5×5×5 k-mesh, further k-points of its own for the field's response): 37 s on 16 vCPUs (AMD EPYC).", "pydefect, finite-size charge corrections, 13 runs: 2 to 3 s each on 4 vCPUs, summing to 28 s.", "Its runs, timed or not, include those on the perfect crystal, and the semilocal search for the defect's structures."]}}